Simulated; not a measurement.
{"formula": "K3Na2PuO6", "space_group": "C2/m", "property": "magnetic ground state among collinear orders", "method": {"name": "r²SCAN", "program": "dft", "known_error": "On compounds of Ce, Yb and the actinides in our tests, it told rightly whether a magnet has a net moment or is an antiferromagnet in 29 of 41, and gave moments to 30 of 43 that have no magnetic order."}, "notes": ["The moments are spins alone, and a site's is that within a sphere whose radius is about 0.4 of its atom's shortest bond.", "A label such as O1 counts that element's sites, in the structure's order.", "The values with spin–orbit coupling rest on a further run, with no atom moved and the spins started along c. All the others leave it out. A small change in an actinide's spin doesn't show that the coupling matters little.", "A partly filled 5f shell has several states in r²SCAN, and a calculation can end in one that is up to 0.1 eV per atom above the lowest, with another gap and another ranking of the magnetic orders.", "The moments on plutonium are the spins alone, without the orbital moment, which opposes the spin and is usually as large or larger. The real moments on plutonium, and their order, may be quite different, or they may vanish.", "r²SCAN puts the filled 5f levels of plutonium too high and the empty ones too low, so the real gap may be much wider than r²SCAN's, as it was by 1.5 to 2 eV in our tests of three dioxides.", "With spin–orbit coupling a gap in r²SCAN is usually too narrow, so it needn't be nearer the real one than the gap without."], "caution": "Some of these results are doubtful; see the notes after them.", "values": {"magnetic_order": "ferromagnetic", "kind_of_order_is_decided_in_this_method": false, "net_moment_μB_per_formula_unit": 1.0, "magnetisation_T": 0.063, "site_moments_μB": {"Pu": 1.21, "O1": -0.07, "O2": -0.07}, "with_spin_orbit": {"sizes_of_spin_moments_μB": {"Pu": 1.11}, "net_spin_moment_μB_per_formula_unit": 0.97}, "without_it_on_the_same_k_points": {"sizes_of_spin_moments_μB": {"Pu": 1.21}, "net_spin_moment_μB_per_formula_unit": 1.0}, "list_of_orders": [{"order": "spins opposed in none of the Pu–Pu pairs at 5.94 Å and all at 6.31 Å", "energy_meV_per_magnetic_atom": 0.0}, {"order": "parallel spins", "energy_meV_per_magnetic_atom": 0}, {"order": "spins opposed in half of the Pu–Pu pairs at 5.94 Å and none at 6.31 Å", "energy_meV_per_magnetic_atom": 0.1}, {"order": "spins opposed in all of the Pu–Pu pairs at 5.94 Å and all at 6.31 Å", "energy_meV_per_magnetic_atom": 0.1}]}, "structure": {"cell": {"a": 5.96, "b": 10.272, "c": 6.313, "beta": 107.9}, "sites": [["K", "2a", 0, 0, 0], ["K", "4g", 0, 0.3203, 0], ["Na", "4h", 0, 0.166, 0.5], ["Pu", "2d", 0, 0.5, 0.5], ["O", "4i", 0.29, 0, 0.6966], ["O", "8j", 0.2039, 0.3603, 0.6913]], "relaxed_in": "r²SCAN", "starting_structure": "a calculated one from the Alexandria database"}, "ground_state": {"method": "r²SCAN", "program": "dft", "energy_above_hull_meV_per_atom": 8}, "notes_on_the_results": {"notes": ["By their coarse meshes of k-points, the list's energies can be several meV off.", "The lowest orders that were compared lie within 1 meV per magnetic atom of each other, so in this method the crystal would order only below about 10 K, if at all, unless other pairs of spins couple more strongly.", "The magnetic order is undecided, since the lowest states are too close to rank with confidence. One of them has opposed spins and no net moment, and the values are for another.", "This is the lowest state found from seven collinear starts. The list's distances and energies, per Pu, are from rougher runs with fewer k-points, on the structure relaxed from parallel spins. With the full k-points, and relaxed only where that promised a gain, the best other state lies within 0.1 meV per Pu of it. In the rougher runs, an opposed order at +0.2 meV per Pu has a gap in r²SCAN that is 0.08 eV wider than parallel spins'. The list leaves out further states, from +0.2 up."]}}